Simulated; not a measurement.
{"formula": "Ba2(BO3)I", "space_group": "P-3m1", "property": "band gap's change with temperature", "method": {"name": "the non-adiabatic theory of Allen, Heine and Cardona, with r²SCAN's electrons and harmonic phonons from displaced atoms in a supercell, and a learned potential's thermal expansion", "program": "VASP 6.6.1, with our DFT code for the Born charges, the electronic permittivity and the expansion's effect on the gap; UPET 0.3.1 for the learned potentials; phonopy 4.13.0 to test the phonons; and our own scripts for the force constants, the longest polar waves, Fröhlich's estimate and the expansion", "known_error": "In our tests on tetrahedral group IV, III–V and II–VI semiconductors, 12 slopes near 300 K were typically 12% off measurement, mostly too gentle, and 15 zero-point shifts 40% off (most against the values in Miglio et al., arXiv:2011.12765), mostly too large in size, but other crystals may err far more: in LiH the method missed nearly all of the gap's measured fall from 0 to 300 K."}, "notes": ["Each shift, and each change of the cell, is from the static crystal, whose atoms are at rest. A band edge's shift is positive upward in energy. The edges' wave vectors are the ground state's, and a real or warm crystal may order its valleys otherwise. Excitons, spin–orbit coupling and the phonons' anharmonicity are left out.", "The thermal expansion is by the quasi-harmonic approximation to first order, in the learned potential PET-OMAD, on a structure that the potential relaxed and DFT didn't. Its strains are put on the cell that is given, and DFT gives their effect on the gap.", "Such potentials' expansions are typically 10 to 20% off measurement, and sometimes far more, and they often err on which axis expands more.", "The phonons were calculated in one supercell, of 42 atoms and with one wave vector for its electrons, and interpolated to a mesh of 14×14×6, with a correction for longer polar waves.", "A broadening of the levels by 20 meV leaves the polar phonons' part of the slope unsure by about 20%, and usually too steep.", "With I, spin–orbit coupling can change an edge and its shift.", "Fröhlich's binding, αħω, is what the field of the polar phonons alone would give a carrier at its band edge, and is only for comparison. Its mass is the square of the mean of √m over directions and over the edge's bands, a polar phonon's energy from the edge.", "The gap at 300 K is the ground state's gap without spin–orbit coupling plus the shift, so it has that gap's error.", "The remaining notes are on the crystal's structure and ground state.", "The gap in r²SCAN is typically 20 to 30% too narrow, by our tests."], "caution": "Some of these results are doubtful; see the notes after them.", "structure": {"cell": {"a": 5.567, "c": 11.905}, "sites": [["Ba", "2d", "1/3", "2/3", 0.0684], ["Ba", "2d", "1/3", "2/3", 0.7242], ["B", "2c", 0, 0, 0.1223], ["O", "6i", 0.1441, 0.8559, 0.8781], ["I", "2d", "1/3", "2/3", 0.387]], "relaxed_in": "r²SCAN", "starting_structure": "a guess, made by putting other elements into another crystal's structure, and relaxing or resizing it with learned potentials"}, "values": {"slope_at_300_K_meV_per_K": -1.03, "zero_point_shift_meV": -380, "shift_at_300_K_meV": -593, "change_from_0_to_300_K_meV": -213, "band_gap_at_300_K_in_r²SCAN_eV": 3.76, "by_vibrations_at_a_fixed_lattice": {"slope_at_300_K_meV_per_K": -0.98, "zero_point_shift_meV": -374, "shift_at_300_K_meV": -576}, "by_thermal_expansion": {"slope_at_300_K_meV_per_K": -0.05, "zero_point_shift_meV": -6, "shift_at_300_K_meV": -18}, "valence_edge_at_a_fixed_lattice": {"at": "Γ", "slope_at_300_K_meV_per_K": 0.51, "zero_point_shift_meV": 251, "shift_at_300_K_meV": 350}, "conduction_edge_at_a_fixed_lattice": {"at": "Γ", "slope_at_300_K_meV_per_K": -0.47, "zero_point_shift_meV": -124, "shift_at_300_K_meV": -226}, "frohlich_coupling": {"hole": 6.8, "electron": 2.8}, "frohlich_binding_meV": {"hole": 225, "electron": 97}, "frohlich_mass_m_e": {"hole": 2.6, "electron": 0.45}, "mean_electronic_permittivity": 3.3, "mean_static_permittivity": 9.1, "mean_polar_phonon_meV": 35, "mean_phonon_meV": 42, "rms_displacement_along_one_axis_pm": {"B": {"0 K": 5.5, "300 K": 9.4}, "O": {"0 K": 6.4, "300 K": 11.3}, "I": {"0 K": 4.7, "300 K": 13.1}, "Ba": {"0 K": 3.9, "300 K": 10.3}}, "volume_change_in_a_learned_potential_percent": {"0 K": 0.49, "300 K": 1.49}, "axes_change_at_300_K_in_a_learned_potential_percent": {"a": 0.5, "c": 0.47}}, "ground_state": {"method": "r²SCAN", "program": "our DFT code", "energy_above_hull_meV_per_atom": 0, "band_gap_eV": 4.36, "band_gap_with_spin_orbit_eV": 4.36, "magnetic_order": "none"}, "notes_on_the_results": {"notes": ["A second learned potential, PET-MAD, gives its own expansion, likewise of a structure that it relaxed, which moves the gap by −7 meV at 0 K and −23 meV at 300 K, with a slope of −0.073 meV/K.", "Halving that mesh moves the shifts at 0 and 300 K by 45 and 10 meV, and the slope by 0.16 meV/K, so they are rough.", "A hole couples so strongly that it may well trap itself, which this theory leaves out.", "In VASP's runs for the vibrations, the gap between the wave vectors of the ground state's edges is 4.37 eV before any shift."]}, "run_times": {"this_property": ["Our DFT code, r²SCAN single point, 8 runs (14 atoms): from 6 s (36 k-points) to 21 s (196 k-points) on 4 vCPUs (Intel Xeon), summing to 2.1 min.", "Our DFT code, r²SCAN DFPT permittivity and Born charges with their ground state (14 atoms, 36 k-points, further k-points of its own for the field's response): 13 s on 16 vCPUs (Intel Xeon).", "The learned potential PET-OMAD, relaxation, and quasi-harmonic phonons in supercells (14-atom unit cell): 93 s on 4 vCPUs (Intel Xeon).", "Our DFT code, r²SCAN single point with band energies, 8 runs (14 atoms, 36 k-points): from 9 s (bands at 11 k-points) to 27 s (bands at 37 k-points) on 4 vCPUs (Intel Xeon), summing to 2.4 min.", "The learned potential PET-MAD, relaxation, and quasi-harmonic phonons in supercells (14-atom unit cell): 1.8 min on 4 vCPUs (Intel Xeon)."]}}